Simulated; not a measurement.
{"formula": "YZnAsO", "space_group": "P4/nmm", "property": "point defect", "of": {"defect": "O vacancy"}, "method": {"name": "DD-RSH-CAM supercell at one k-point, with the atoms held where r²SCAN left them after a search in PBEsol, and corrected for its size", "program": "VASP 6.6.1, with our DFT code for the band gap and the permittivities, and pydefect 0.10.1 for the correction", "known_error": "Seven anion vacancies' levels were 0.2 eV from measured ones on average."}, "notes": ["Charges from +2 to 0 were calculated, in a supercell of 64 atoms whose images lie 11.1 Å apart. There, at one mean-value k-point, away from Γ, VASP relaxed six defect structures with PBEsol, and then, with r²SCAN, the best at each charge that the defect held. A relaxation stops, often at its first step in the second functional, once it is predicted to gain under 4 meV more in the first or 8 meV in the second, and that gain is counted. One that runs out of steps may have up to 50 meV left. The size correction (after Kumagai and Oba) uses a static permittivity of 18 to 29 by axis.", "In our tests on nine oxides of Zn, Cd or main-group metals, DD-RSH-CAM's gap was always wider than the measured one, by 0.7 eV on average. So this gap may be too wide, and levels may lie nearer one edge or both than is given.", "The remaining notes are on the crystal's structure and ground state.", "The gap in r²SCAN is typically 20 to 30% too narrow, by our tests."], "caution": "Some of these results are doubtful; see the notes after them.", "structure": {"origin_choice": 2, "cell": {"a": 3.938, "c": 8.88}, "sites": [["Y", "2c", 0.25, 0.25, 0.3783], ["Zn", "2a", 0.75, 0.25, 0], ["As", "2c", 0.25, 0.25, 0.8197], ["O", "2b", 0.75, 0.25, 0.5]], "relaxed_in": "r²SCAN", "starting_structure": "a calculated one from the Materials Project"}, "values": {"host_band_gap_eV": 1.86, "stable_charges": [2, 1, 0], "further_charges_may_be_stable": true, "transition_levels": [{"charges": "+2/+1", "above_valence_band_eV": 0.41, "below_conduction_band_eV": 1.45}, {"charges": "+1/0", "above_valence_band_eV": 1.17, "below_conduction_band_eV": 0.69}]}, "ground_state": {"method": "r²SCAN", "program": "our DFT code", "energy_above_hull_meV_per_atom": 0, "magnetic_order": "none"}, "notes_on_the_results": {"notes": ["VASP then ran DD-RSH-CAM on three of the defect's structures and on the perfect cell, with the atoms held. Those are the states that were stable in r²SCAN or might become so, and the hybrid hasn't tested any other charge. The valence-band top is the perfect cell's highest level, moved by r²SCAN's step from its k-point to the true top, and the gap of 1.9 eV is DD-RSH-CAM's by our DFT code. DD-RSH-CAM's share of exact exchange falls from 100% at short range to 11% at long range, which is the inverse of the crystal's electronic permittivity, and is half way between at 0.4 Å.", "As the Fermi level rises through the gap, the defect's charge goes from +2 to +1, then 0. (+2/+1) lies 0.41 eV above the valence-band top and 1.45 eV below the conduction-band bottom. (+1/0) lies 1.17 eV above the valence-band top and 0.69 eV below the conduction-band bottom. No negative state was found to be stable in the gap.", "Counting from the valence-band top, the study from r²SCAN's energies, in HSE06's gap of 1.8 eV, has (+2/+1) at 0.33 eV; (+1/0) at 1.10 eV. That puts (+2/+1) 1.46 eV and (+1/0) 0.70 eV below HSE06's conduction-band bottom.", "At a charge of +2, its 4 nearest Y (at first 2.25 Å away) move about 0.25 Å outwards. At a charge of +1, with one unpaired electron and 81% of the atoms' spin on four Y, its 4 nearest Y (at first 2.25 Å away) move about 0.1 Å outwards. At a charge of 0, its 4 nearest Y (at first 2.25 Å away) move by under 0.05 Å on average.", "No run was made at a negative charge, since the search stops where PBEsol shows no level of the defect's own for more electrons, so such a state isn't ruled out."]}, "run_times": {"this_property": ["Our DFT code, r²SCAN DFPT permittivity and Born charges with their ground state (8 atoms, 100 k-points, 500-point k-mesh for the density and further k-points of its own for the field's response): 3.7 min on 4 vCPUs (AMD EPYC).", "Our DFT code, RPA@r²SCAN dielectric matrix at one q-point with its ground state (8 atoms, 4 k-points, 1,236 empty bands, 150 eV screening cutoff): 19 s on 16 vCPUs (AMD EPYC).", "Our DFT code, DD-RSH-CAM single point (8 atoms, 64 k-points): 23 s on 16 vCPUs (AMD EPYC).", "Our DFT code, DD-RSH-CAM's screened stand-in single point with band energies (8 atoms, 64 k-points, bands at 1 k-point): 29 s on 16 vCPUs (AMD EPYC).", "Our DFT code, r²SCAN single point (8 atoms, 64 k-points): 6 s on 4 vCPUs (AMD EPYC).", "Our DFT code, HSE06 single point with band energies (8 atoms, 64 k-points, bands at 1 k-point): 26 s on 16 vCPUs (AMD EPYC).", "Our DFT code, r²SCAN single point with band energies (8 atoms, 128 k-points, bands at 4 k-points): 5 s on 4 vCPUs (AMD EPYC).", "Our DFT code, r²SCAN DFPT Γ-point phonons, permittivity and Born charges with their ground state (8 atoms, 100 k-points, 500-point k-mesh for the density and further k-points of its own for the field's response): 59 s on 16 vCPUs (AMD EPYC).", "pydefect, finite-size charge corrections, 8 runs: 2 to 3 s each on 4 vCPUs, summing to 18 s.", "Its runs, timed or not, include those on the perfect crystal, and the semilocal search for the defect's structures."]}}